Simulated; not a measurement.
{"formula": "PtH2Cl6", "space_group": "C2/c", "property": "lattice thermal conductivity", "of": {"temperature_K": 300}, "method": {"name": "the phonons' Boltzmann equation with three-phonon, four-phonon and isotope scattering, and wave-like tunnelling between branches, on forces from r²SCAN+rVV10", "program": "The DFT code, phono3py 4.13 and FourPhonon 1.3, with our own scripts for the force constants", "known_error": "In our tests near 300 K, some in PBEsol, crystals that were too anharmonic for this method or had imaginary modes came out at 0.3 to 4 times the measured value."}, "notes": ["The crystal is taken as perfectly ordered, and any mixing of its elements on one kind of site, as in a solid solution, would usually lower the conductivity, and greatly if their masses differ widely.", "An element's sites are numbered in the order in which the structure lists them.", "Wavevectors q are in the reciprocal axes of the conventional cell.", "The values leave out spin–orbit coupling.", "The remaining notes are on the crystal's structure and ground state.", "In our tests on compounds of Rh, Ir, Pd, Pt or Au with oxygen or a halogen, the gap in r²SCAN+rVV10 was typically 30 to 50% narrower than HSE06's, which may itself be too wide."], "caution": "Some of these results are doubtful; see the notes after them.", "values": {"conductivity_W_per_m_K": null}, "structure": {"cell": {"a": 13.179, "b": 10.684, "c": 6.014, "beta": 112.8}, "sites": [["Pt", "4e", 0, 0.0809, 0.25], ["H", "8f", 0.1235, 0.4801, 0.8358], ["Cl", "8f", 0.1075, 0.0782, 1.0195], ["Cl", "8f", 0.1123, 0.2304, 0.4933], ["Cl", "8f", 0.1368, 0.4098, 1.0215]], "relaxed_in": "r²SCAN+rVV10", "starting_structure": "a calculated one from the Alexandria database"}, "ground_state": {"method": "r²SCAN+rVV10", "program": "dft", "energy_above_hull_meV_per_atom": 14, "magnetic_order": "none"}, "notes_on_the_results": {"notes": ["The conductivity isn't settled, since the calculation gives its phonons a mean width of 62.7% of their frequencies, counting none as over 100%, which is too wide for the method, whose limit is 8%. That width may be the method's error, since the crystal has stiff bonds, with phonons up to 2738 cm⁻¹, and where such bonds swing, as in a molecular ion, this method can overstate four-phonon scattering. Without four-phonon scattering, whose calculated rates are unsure once they are so high, the mean width would be 7.4%. The fitted force constants give no imaginary phonon.", "Much of the heat would pass by tunnelling between modes, which this method overestimates in a crystal of weakly bound layers, chains or molecules. The solution itself came to 1.18 W/(m K), as a mean over directions. That and the figures below may be far off, and count as no values. In our tests, crystals that were too anharmonic mostly came out at 0.4 to 0.9 times their measured conductivities, but CuI at 4 times. The force constants were fitted to the forces in 78 randomly displaced supercells, with Born charges found by perturbation theory with r²SCAN.", "By direction, the solution came to 0.40 W/(m K) along a, 1.10 along b and 2.12 along c, and its principal values are 0.28, 1.10 and 2.16. The lowest lies 8° from the normal to b and c. The lowest isn't settled, since much of it is tunnelling between modes, which this method overestimates across weakly bound layers or chains. The middle principal value, 1.10, may be too high, since 96% of it is tunnelling between modes, which this method overestimates across weakly bound chains or molecules.", "The heat capacity is 1.61 MJ/(m³ K). In displacements as large as classical thermal motion's, the cubic forces are 20% of the harmonic ones. The strongest bonds set that figure, which says little of a loosely held atom. Over all the modes, most of which carry little heat, the phonons' widths are on average 62.7% of their frequencies, and would be 7.4% without four-phonon scattering. Four-phonon collisions make 63% of the scattering of those that carry the heat.", "Half of the heat is carried by phonons below 25 cm⁻¹, and nine tenths below 99, in a spectrum that reaches 2738 and whose widest gap runs from 482 to 2644. Half is carried by free paths of over 3.2 nm, in modes that hold 0.66% of the heat capacity. Half is carried by phonons that are faster than 1.6 km/s, and half by those that live longer than 2.0 ps. These medians follow whichever modes still carry the heat, so more scattering can raise them.", "By frequency, in steps of 20 cm⁻¹ from zero, the shares of the heat are 30, 49, 8, 1, 3, 2, 1 and 4%, with 3% above 160. By branch, counted from the lowest at each wavevector, the first 6 carry 30, 19, 35, 2, 0 and 0%, and the other 48 together 13%.", "These are the 8 modes with the largest shares of the heat on this mesh of 450 wavevectors, each with its number of equivalent wavevectors, its frequency, speed and lifetime, and their joint share: branch 3 at q = (0, 0, 1/9), ×2, 22 cm⁻¹, 3.4 km/s, 6.7 ps, 5.7%; branch 3 at q = (1/5, 0, −1/9), ×2, 23 cm⁻¹, 3.4 km/s, 3.9 ps, 3.2%; branch 3 at q = (0, 1/5, 1/9), ×4, 26 cm⁻¹, 3.0 km/s, 2.7 ps, 3.0%; branch 1 at q = (0, 1/5, 1/9), ×4, 9 cm⁻¹, 1.3 km/s, 11 ps, 2.5%; branch 3 at q = (1/5, 1/5, −1/9), ×4, 27 cm⁻¹, 3.0 km/s, 2.1 ps, 2.4%; branch 1 at q = (0, 0, 1/9), ×2, 9 cm⁻¹, 1.4 km/s, 16 ps, 2.3%; branch 3 at q = (1/5, 0, 1/9), ×2, 24 cm⁻¹, 3.1 km/s, 4.3 ps, 2.2%; branch 3 at q = (1/5, 1/5, 1/9), ×4, 27 cm⁻¹, 2.8 km/s, 2.5 ps, 2.0%. The modes nearest Γ also stand for the longer waves that the mesh misses, so their shares, and those of the lowest frequencies, depend on the mesh. The four-phonon rates are sampled at random, so the lifetime and share of a mode that is scattered mostly that way can be far off.", "It would be 33% higher without four-phonon scattering, the same with one isotope of each element, and the same by relaxation times, which treat every collision as resisting the flow. Tunnelling between modes gives 90% of it, or 1.1 W/(m K), which is left out of the shares of the heat above. In grains of 100 nm, whose walls scatter every phonon, it is 1.17 W/(m K), or 99% as much. That includes 1.1 W/(m K) of tunnelling, which was calculated again with the walls' scattering added to the modes' widths. Of the heat in those grains, tunnelling aside, half is carried below 26 cm⁻¹ and nine tenths below 102, and the lowest three branches carry 84%. Tunnelling isn't calculated again for the mean values without four-phonon scattering and with one isotope of each element, but is held at 1.1 W/(m K).", "By the fitted force constants, the lowest optical mode at Γ is 47 cm⁻¹, with 88% of its kinetic energy on Cl (51% on Cl2 and 19% on Cl3) and 12% on Pt; and the lowest mode of the waves that double the cell, at the zone-boundary point q = (1, 0, 0), is 9 cm⁻¹, moving the atoms mostly along b, with 50% of its kinetic energy on Cl (18% on Cl2 and 17% on Cl1) and 49% on Pt. Under 40 cm⁻¹ the fit can be off by tens of cm⁻¹, and can hide a weak instability. A mode can be low because its atoms are heavy, so these shares needn't show which atom is held most loosely.", "At 300 K its phonons are strongly damped. Heat then also shifts their frequencies, which is left out, and can change the value by a third or more. The widths and the four-phonon share may be too high, and the conductivity too low, since the crystal has stiff bonds, with phonons up to 2738 cm⁻¹, and where such bonds swing, as in a molecular ion, this method can overstate four-phonon scattering. Hydrogen's zero-point motion is large, and its effect on the force constants is left out. In our test, r²SCAN gave LiH 1.5 times its measured conductivity, and NaH 3 times a pressed pellet's.", "In its harmonic spectrum, by frozen waves, a mode at Γ or on the zone's boundary is too soft, beside the calculation's noise, to be sure of its frequency or that it's real.", "The remaining notes are on the crystal's structure and ground state.", "The crystal's relaxation moved far from the starting structure."]}, "run_times": {"this_property": ["Drawing of randomly displaced supercells: 2 s on 4 vCPUs (AMD EPYC).", "r²SCAN+rVV10 single point, 82 runs: from 7 s (72 atoms, 4 k-points) to 41 s (90 atoms, 2×2×2 k-mesh) on 16 vCPUs, summing to 22 min.", "r²SCAN DFPT permittivity and Born charges with their ground state (18 atoms, 36 k-points, further k-points of its own for the field's response): 15 s on 16 vCPUs (Intel Xeon).", "phono3py and FourPhonon, phonon Boltzmann transport with three-phonon scattering and randomly sampled four-phonon processes, after a fit of force constants to given forces (18 atoms, 450 three-phonon q-points): 7.8 min on 16 vCPUs (AMD EPYC).", "Together these used 8.0 vCPU-hours."]}}